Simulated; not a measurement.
{"formula": "LiCeBiS4", "space_group": "Imma", "property": "band gap", "method": {"name": "HSE06, without phonons or spin–orbit coupling, but for the values that name the coupling", "program": "dft", "known_error": "In our three tests on gaps that end in an empty f level, HSE06 without spin–orbit coupling lay 0 to 1.1 eV above the measured optical gap."}, "notes": ["The change that spin–orbit coupling makes to the gap is from HSE06 made self-consistent with it.", "Coordinates of k are in the reciprocal axes of the conventional cell.", "The remaining notes are on the crystal's structure and ground state.", "r²SCAN leaves the 4f electron of trivalent Ce at the Fermi level, which can make an insulator a metal. A partly filled 4f shell has several states in r²SCAN, and a calculation can end in one that is up to 0.1 eV per atom above the lowest."], "caution": "The crystal's structure or ground state is in some doubt; see the notes after the results.", "structure": {"cell": {"a": 7.891, "b": 8.119, "c": 11.293}, "sites": [["Li", "4e", 0, 0.25, 0.6276], ["Ce", "4a", 0, 0, 0], ["Bi", "4c", 0.25, 0.25, 0.25], ["S", "8h", 0, 0.0047, 0.2394], ["S", "8i", 0.2339, 0.25, 0.002]], "relaxed_in": "r²SCAN+rVV10", "starting_structure": "a calculated one from the Alexandria database"}, "values": {"band_gap_eV": 1.63, "gap_type": "indirect, but nearly direct", "valence_top_at": "zone-boundary point k = (0, 0, 1)", "conduction_bottom_at": "zone-boundary point k = (0.5, 0, 0.5)", "least_direct_gap_eV": 1.65, "least_direct_gap_at": "zone-boundary point k = (0, 0, 1)", "band_gap_with_spin_orbit_eV": 1.48, "gap_type_with_spin_orbit": "direct, or nearly so", "least_direct_gap_with_spin_orbit_eV": 1.48}, "ground_state": {"method": "r²SCAN+rVV10", "program": "dft", "energy_above_hull_meV_per_atom": 59, "band_gap_eV": 0.88, "band_gap_with_spin_orbit_eV": 0.75, "magnetic_order": "none"}, "notes_on_the_results": {"notes": ["The coupling changes the ground state's gap by at most a third, and on average narrows its direct gaps by under a third of the least one, so the bands are taken not to be inverted by it.", "The remaining notes are on the crystal's structure and ground state.", "Its Ce comes out tetravalent, with no moment, which is doubtful in a compound without N, O, F or Cl: in our tests Ce was trivalent in all 30 such compounds that had a gap and a measured structure, though most of their formulas ask for that. So the real crystal, if it exists, may have moments on Ce, and then a narrower gap or none, whatever the method's usual error."]}, "run_times": {"this_property": ["HSE06 single point with band energies, 3 runs (14 atoms): from 1.9 min (16 k-points, bands at 5 k-points) to 5.5 min (48 k-points, bands at 5 k-points) on 16 vCPUs (Intel Xeon), summing to 9.8 min.", "HSE06+SOC single point with band energies (14 atoms, 3×3×3 k-mesh, bands at 2 k-points): 7.5 min on 32 vCPUs (Intel Xeon).", "Together these used 6.6 vCPU-hours."]}}